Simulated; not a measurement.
{"formula": "Rb2Al2O(PO4)2", "space_group": "P-1", "property": "relaxed structure and formation energy", "method": {"name": "r²SCAN", "program": "dft", "known_error": "On oxides and halides in our tests, it missed measured formation enthalpies by 0.07 eV per atom and volumes by 1% on average. Its competing phases and elements may have used any of our builds. Put on one zero, their energies agreed within 0.13 meV per atom in nine of ten, but about one magnetic run in fifty ended in another state."}, "notes": ["A learned potential took the relaxation's first steps, and DFT finished it. No distortion of lower symmetry was looked for, except any that an order of spins or orbitals brings, so the crystal may be unstable against one.", "The hull is built from a list of measured and predicted phases of these elements, in the same method. Most of those were relaxed by a learned potential and then loosely by DFT, which in a few left the potential's cell as it was.", "A label such as O1 counts that element's sites, in the structure's order.", "The formation energy is relative to bcc Rb, fcc Al, black P (measured enthalpies usually start from red P or else from white P, which lies higher) and O₂ molecules.", "Our list of phases has no other structure of this formula, so none was compared.", "The gap in r²SCAN is typically 20 to 30% too narrow, by our tests."], "structure": {"cell": {"a": 4.858, "b": 7.076, "c": 7.688, "alpha": 97.11, "beta": 107.3, "gamma": 108.62}, "sites": [["Rb", "2i", 0.2138, 0.8061, 0.6511], ["Al", "2i", 0.1642, 0.2383, 0.9721], ["P", "2i", 0.3832, 0.6564, 0.2369], ["O", "1a", 0, 0, 0], ["O", "2i", 0.0701, 0.6866, 0.2063], ["O", "2i", 0.3027, 0.4208, 0.1882], ["O", "2i", 0.3947, 0.2393, 0.5675], ["O", "2i", 0.5058, 0.7464, 0.087]], "relaxed_in": "r²SCAN", "before_relaxation": {"source": "a calculated one from the Open Quantum Materials Database", "space_group": "P-1", "cell": {"a": 4.802, "b": 7.026, "c": 7.544, "alpha": 96.91, "beta": 107.88, "gamma": 108.53}, "sites": [["Rb", "2i", 0.2291, 0.8065, 0.6587], ["Al", "2i", 0.1648, 0.2387, 0.9693], ["P", "2i", 0.3871, 0.6573, 0.2442], ["O", "1a", 0, 0, 0], ["O", "2i", 0.0689, 0.6872, 0.2191], ["O", "2i", 0.3042, 0.4191, 0.1928], ["O", "2i", 0.3772, 0.2361, 0.557], ["O", "2i", 0.4953, 0.7471, 0.0847]]}}, "values": {"formation_energy_eV_per_atom": -2.779, "energy_above_hull_meV_per_atom": 11, "cohesive_energy_eV_per_atom": 5.51, "band_gap_eV": 5.64, "gap_is_direct": false, "least_direct_gap_eV": 5.82, "density_g_per_cm3": 3.08, "volume_Å3_per_atom": 15.47, "magnetic_order": "none", "dimensions_of_bonding": 3, "is_polar": false, "nearest_neighbours_Å": {"P–O": 1.49, "Al–O": 1.69, "Rb–O": 2.82}, "neighbours": {"Rb": "9 O at 2.82 to 3.44 Å [2 more O at 3.65 to 3.75 Å]", "Al": "4 O (1 at 1.69, 1 at 1.76 and 2 at 1.77 Å) [AlO₄ tetrahedron, angles 105 to 116°]", "P": "4 O (1 at 1.49, 1 at 1.55 and 2 at 1.56 Å)", "O1": "2 Al at 1.69 Å (180° apart) and 2 Rb at 3.44 Å", "O2": "1 P at 1.56 Å, 1 Al at 1.76 Å (P–O–Al 133°) and 1 Rb at 3.22 Å", "O3 and O5": "1 P at 1.55 to 1.56 Å, 1 Al at 1.77 Å (P–O–Al 132 to 133°) and 2 Rb at 3.16 to 3.37 Å", "O4": "1 P at 1.49 Å and 3 Rb (1 at 2.82, 1 at 2.95 and 1 at 3.11 Å)"}, "shortest_distances_of_other_pairs_Å": {"Al–Al": 3.38, "Rb–P": 3.53, "Rb–Al": 3.64}, "lowest_mixture_of_other_formulas": [{"formula": "Rb3Al2(PO4)3", "space_group": "Pnma", "share_of_atoms": 0.889, "formation_energy_eV_per_atom": -2.726, "structure_is_by_analogy": true}, {"formula": "Al2O3", "space_group": "R-3c", "share_of_atoms": 0.111, "formation_energy_eV_per_atom": -3.308, "structure_is_from": "the Materials Project"}], "energy_above_that_mixture_meV_per_atom": 11}, "notes_on_the_results": {"notes": ["Through its 4 O, Al shares corners with 1 Al (Al–O–Al 180°) and 3 P. Through its 4 O, P shares corners with 3 Al. That count leaves out Rb.", "No moments survive from a start with parallel spins.", "The band gap is indirect, from the zone-boundary point k = (−0.5, 0.5, 0.5) to Γ. The least direct gap lies at Γ. Here k is in the reciprocal axes of the conventional cell."]}, "run_times": {"relaxation_and_ground_state": ["The learned potential PET-MAD, first guess at the structure, which DFT may not use (15 atoms): 10 s on 4 vCPUs (AMD EPYC).", "r²SCAN single point, 2 runs (15 atoms): 9 s (48 k-points, spin-polarised) and 11 s (192 k-points) on 16 vCPUs (Intel Xeon).", "r²SCAN relaxation (15 atoms, 48 k-points, 6 steps): 8 s on 16 vCPUs (Intel Xeon).", "r²SCAN single point with band energies, 2 runs (15 atoms, 48 k-points): 5 s (bands at 44 k-points) and 7 s (bands at 184 k-points) on 16 vCPUs (Intel Xeon).", "Together these used 11 vCPU-minutes."]}}